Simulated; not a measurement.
{"material": "amorphous SiO₂/largely crystalline HfO₂ with an oxide layer of 50% Be and 50% Nb, at 10.9×10¹⁴ cations/cm²", "family": "thinner and thicker dipole layers between amorphous silica and largely crystalline hafnia", "design": {"dopant": "Nb", "codopant": "Be", "share": 50, "cations": 12}, "added_cations_1e14_per_cm2": {"Be": 5.44, "Nb": 5.44}, "method": "Learned potentials made this structure. NEP89 quenched the two films, and PET-MAD relaxed them, and then, with every mass set to 25 u, melted the middle of the stack at 5000 K, held it at 3200 K for 4.5 ps, cooled it to 1400 K in 9 ps and then to 100 K, and relaxed it. r²SCAN at 500 eV (PAW, Γ point, dipole correction) then relaxed it for up to 12 steps, towards 0.12 eV/Å. Atoms tagged 0 stayed where the potentials put them, and those tagged 2 moved as one body. The undoped stacks' and crystalline oxides' values were calculated beforehand in the DFT code, with the same PAW files. A threshold shift is the vacuum step of a blank, which is the same stack with a layer of HfO₂, less this stack's. The blank's layer has as many cations as this one. What HSE06 adds to the blank is taken from a blank with eight. No cell was tested for whether bonds still join the silica to the hafnia.", "check_against_measurements": "At this dose the method failed its check. With La, Al and Y, mean shifts from the blank were 0.37 V off, where predicting no shift gives 0.29, though the three came out in the measured order. From the stack with no layer, which wasn't the check's zero, they were 0.20 V off. The measured values were interpolated or scaled from other doses, and the other elements and quantities are unchecked at this one. No measured shift was compared for Be. No measured shift was compared for Nb.", "limits": "There is no silicon channel, gate metal or fixed charge, and the layer was put at the interface by hand. The potentials have no explicit long-range electrostatics. PET-MAD's energies favour large dipoles more than r²SCAN's do, so it probably exaggerates differences between layers. The slab's free faces can set its gap. The melt's height is fixed by an assumed volume for each oxide, which the added thickness mostly repeats.", "note": "This is one small glass. Its step scatters from glass to glass by 0.6 to 1.2 V, depending on the layer, so only the mean of many is a prediction. A state's shares are as the DFT code divides it among the atoms, and another division would give other shares.", "zero_of_the_shifts": "The blank only adds HfO₂ to HfO₂, which should shift nothing, yet its vacuum step lies 0.41 ± 0.05 V from that of the stack with no layer, for an unknown cause. So the zero of these shifts is unsure by about that much, and those from the blank were mostly more negative than the measured ones. This layer's mean shift is negative from the blank and positive from the stack with no layer, so the calculation doesn't show which way it moves a threshold.", "threshold_shift_of_all_cells_V": {"mean": -0.128, "standard_error": 0.07, "cells": 126, "mean_from_the_stack_with_no_layer": 0.292}, "r2SCAN": {"vacuum_step_hafnia_less_silica_eV": -1.824, "slab_gap_eV": 3.637, "highest_filled_state_shares": {"O": 0.94, "Si": 0.0, "Hf": 0.03, "Be": 0.01, "Nb": 0.01}, "lowest_empty_state_shares": {"O": 0.32, "Si": 0.0, "Hf": 0.02, "Be": 0.01, "Nb": 0.64}, "threshold_shift_V": 0.032, "largest_force_left_eV_per_angstrom": 0.473, "dopants": {"Be": {"effective_coordination_number": 3.25, "oxygen_bond_angstrom": 1.577, "share_of_its_oxygens_on_Si": 0.16, "share_of_its_oxygens_on_Hf": 0.42}, "Nb": {"effective_coordination_number": 4.19, "oxygen_bond_angstrom": 1.899, "share_of_its_oxygens_on_Si": 0.14, "share_of_its_oxygens_on_Hf": 0.32}}, "Si_O_Si_bridges": 45, "oxygens_on_one_Si": 6, "O_O_bonds": 0}, "structure_from_the_learned_potentials": {"cell_angstrom": [10.5, 10.5, 30.0], "elements": "O O O O O O Si Si Si O O O Si O Si Si Si Si O O O O O Si O O O Si O O Si O O O Si O O O Si O O Si O O O O O Si Si O Si O O O O O Si O O Si O Si O Si Si Si O O Si O O O O Hf Hf O Hf Hf O O Hf O O O Hf O O O O O O O Hf O Hf O O O O O Hf Hf O O O Hf Hf Hf O Hf O Hf O O O Hf O Hf O O O O O Hf O O O O O Hf O O Hf O Hf O O O Hf O O Hf Hf O Be Nb Nb Be Nb Nb O O Be O O O O O O O O O Be O O O O Be O Nb O O O Be O O Nb", "tags": "110011000000110100011000011101011011011011000001000010111000010101010111122221121222212121222121212221222112111121121212212111122212111111112212111111111111111111111111111111111", "positions_angstrom": [[0.395, 6.136, 12.068], [2.807, 5.599, 10.694], [2.245, 6.961, 6.025], [9.739, 0.756, 5.239], [3.142, 2.517, 11.3], [8.704, 7.865, 11.546], [4.377, 3.445, 6.807], [8.325, 4.834, 6.587], [2.793, 5.748, 6.954], [3.972, 4.904, 6.175], [1.731, 2.239, 8.877], [9.006, 8.667, 5.567], [5.418, 10.415, 12.125], [5.698, 7.842, 16.885], [6.05, 4.673, 8.815], [8.13, 9.377, 11.342], [5.438, 9.182, 6.643], [8.047, 7.608, 6.364], [8.058, 1.578, 7.01], [0.919, 3.838, 10.848], [3.626, 7.998, 10.482], [2.16, 9.079, 7.776], [0.265, 2.458, 6.815], [9.608, 6.411, 8.598], [4.755, 3.789, 8.367], [6.932, 4.229, 10.113], [2.987, 7.213, 12.864], [0.47, 10.21, 11.265], [3.973, 8.956, 5.968], [8.269, 5.394, 12.246], [6.451, 1.424, 6.887], [7.531, 9.831, 9.866], [5.896, 2.441, 17.665], [10.213, 9.863, 7.446], [9.349, 6.373, 11.57], [6.89, 3.262, 12.485], [1.187, 9.284, 5.368], [5.352, 6.018, 9.533], [5.898, 2.666, 13.59], [9.506, 5.06, 7.7], [9.374, 5.896, 10.049], [1.599, 5.06, 11.673], [5.422, 9.258, 8.286], [1.712, 4.614, 7.426], [3.032, 2.526, 6.693], [6.487, 8.022, 6.237], [5.645, 2.652, 6.175], [3.81, 6.514, 9.787], [9.346, 2.083, 6.149], [3.34, 6.514, 8.266], [2.411, 8.58, 6.24], [6.914, 4.845, 7.434], [6.839, 9.61, 12.326], [8.411, 7.38, 7.973], [0.398, 9.492, 9.839], [9.431, 10.241, 11.802], [1.749, 2.455, 10.509], [0.404, 7.352, 8.369], [8.251, 6.157, 5.65], [1.647, 2.975, 7.448], [6.047, 0.08, 6.084], [3.038, 8.542, 11.915], [5.942, 1.275, 8.42], [6.921, 4.661, 11.702], [10.173, 9.781, 5.825], [6.073, 10.375, 9.276], [8.738, 3.546, 5.666], [5.188, 0.209, 10.568], [0.667, 8.96, 8.39], [4.543, 3.607, 13.648], [4.13, 9.546, 12.56], [5.418, 1.227, 13.038], [10.429, 1.064, 19.822], [2.051, 4.423, 23.229], [9.048, 4.417, 23.235], [0.3, 0.282, 22.937], [0.305, 7.006, 24.33], [7.339, 7.934, 20.704], [5.252, 1.649, 20.454], [7.303, 5.532, 22.95], [1.805, 10.484, 19.327], [7.303, 0.283, 22.944], [5.554, 5.863, 24.761], [0.284, 3.003, 22.746], [3.801, 1.754, 24.33], [5.568, 6.859, 21.006], [2.05, 0.614, 24.747], [1.185, 0.101, 17.372], [5.548, 3.051, 24.714], [1.951, 9.918, 14.869], [2.06, 8.306, 24.693], [3.819, 8.256, 22.742], [0.296, 1.755, 24.329], [7.305, 9.068, 18.959], [3.81, 7.008, 24.329], [8.983, 6.691, 20.951], [9.055, 8.304, 24.707], [5.649, 9.407, 21.012], [2.056, 5.867, 24.753], [2.043, 3.053, 24.696], [5.555, 9.668, 23.226], [9.088, 10.3, 18.961], [9.051, 0.608, 24.755], [3.804, 0.283, 22.935], [5.56, 8.305, 24.705], [7.106, 2.73, 20.673], [5.726, 0.04, 19.29], [5.554, 4.418, 23.238], [2.038, 9.418, 21.109], [3.748, 2.988, 20.639], [1.978, 4.27, 20.931], [5.588, 5.427, 19.482], [5.546, 0.608, 24.753], [9.015, 9.303, 21.013], [2.24, 6.911, 20.715], [7.299, 1.754, 24.337], [2.26, 1.807, 20.085], [9.05, 9.668, 23.228], [9.813, 9.75, 14.838], [9.058, 5.861, 24.759], [3.809, 3.004, 22.749], [3.674, 3.216, 16.562], [3.807, 5.53, 22.945], [7.878, 7.632, 17.271], [7.581, 0.99, 19.84], [5.546, 4.127, 21.183], [1.108, 4.462, 15.899], [9.042, 3.052, 24.713], [7.297, 3.001, 22.752], [2.053, 9.672, 23.222], [9.25, 9.027, 17.308], [0.301, 5.529, 22.944], [3.879, 8.085, 20.54], [0.346, 9.05, 19.203], [0.39, 2.914, 20.414], [9.058, 3.805, 21.059], [3.623, 5.53, 15.163], [8.527, 1.168, 17.368], [0.314, 7.826, 20.723], [5.934, 10.385, 17.217], [0.299, 8.254, 22.744], [7.307, 7.008, 24.336], [8.958, 5.263, 19.421], [7.309, 8.253, 22.747], [1.846, 5.653, 19.837], [6.928, 1.444, 16.53], [2.752, 3.747, 15.164], [3.227, 2.988, 12.741], [4.369, 6.126, 13.561], [0.763, 5.769, 17.271], [7.307, 6.584, 19.048], [1.603, 9.286, 11.997], [3.03, 0.498, 14.63], [2.679, 2.036, 14.197], [3.77, 9.788, 19.178], [5.434, 5.242, 17.393], [6.671, 2.606, 15.001], [4.213, 3.94, 19.044], [5.653, 5.589, 12.212], [2.239, 5.475, 18.257], [7.665, 8.11, 15.333], [7.132, 10.444, 15.034], [8.352, 9.449, 14.983], [9.22, 6.04, 17.416], [7.253, 4.085, 19.264], [4.359, 10.272, 15.117], [1.024, 7.454, 16.448], [4.844, 6.659, 17.427], [5.242, 7.566, 14.258], [5.736, 9.131, 15.466], [0.901, 1.23, 11.148], [10.382, 3.867, 18.791], [2.354, 4.464, 13.012], [4.842, 3.732, 17.552], [0.327, 6.225, 19.409], [4.325, 7.0, 18.863], [0.67, 9.379, 16.022]]}, "structure_after_r2SCAN": {"cell_angstrom": [10.5, 10.5, 30.0], "elements": "O O O O O O Si Si Si O O O Si O Si Si Si Si O O O O O Si O O O Si O O Si O O O Si O O O Si O O Si O O O O O Si Si O Si O O O O O Si O O Si O Si O Si Si Si O O Si O O O O Hf Hf O Hf Hf O O Hf O O O Hf O O O O O O O Hf O Hf O O O O O Hf Hf O O O Hf Hf Hf O Hf O Hf O O O Hf O Hf O O O O O Hf O O O O O Hf O O Hf O Hf O O O Hf O O Hf Hf O Be Nb Nb Be Nb Nb O O Be O O O O O O O O O Be O O O O Be O Nb O O O Be O O Nb", "tags": "110011000000110100011000011101011011011011000001000010111000010101010111122221121222212121222121212221222112111121121212212111122212111111112212111111111111111111111111111111111", "positions_angstrom": [[0.357, 6.029, 12.117], [2.729, 5.586, 10.625], [2.245, 6.961, 6.025], [9.739, 0.756, 5.239], [3.261, 2.574, 11.192], [8.79, 7.834, 11.478], [4.377, 3.445, 6.807], [8.325, 4.834, 6.587], [2.793, 5.748, 6.954], [3.972, 4.904, 6.175], [1.731, 2.239, 8.877], [9.006, 8.667, 5.567], [5.477, 10.24, 12.141], [5.698, 7.558, 17.152], [6.05, 4.673, 8.815], [8.192, 9.342, 11.311], [5.438, 9.182, 6.643], [8.047, 7.608, 6.364], [8.058, 1.578, 7.01], [0.93, 3.748, 10.921], [3.618, 7.946, 10.529], [2.16, 9.079, 7.776], [0.265, 2.458, 6.815], [9.608, 6.411, 8.598], [4.755, 3.789, 8.367], [6.858, 4.168, 10.158], [2.955, 7.135, 12.937], [0.535, 10.169, 11.29], [3.973, 8.956, 5.968], [8.172, 5.395, 12.213], [6.451, 1.424, 6.887], [7.571, 9.843, 9.853], [6.086, 2.252, 17.768], [10.213, 9.863, 7.446], [9.332, 6.309, 11.56], [6.885, 3.181, 12.607], [1.187, 9.284, 5.368], [5.35, 6.01, 9.551], [5.941, 2.431, 13.682], [9.506, 5.06, 7.7], [9.418, 5.835, 10.04], [1.594, 5.025, 11.663], [5.422, 9.258, 8.286], [1.712, 4.614, 7.426], [3.032, 2.526, 6.693], [6.487, 8.022, 6.237], [5.645, 2.652, 6.175], [3.798, 6.495, 9.786], [9.346, 2.083, 6.149], [3.34, 6.514, 8.266], [2.411, 8.58, 6.24], [6.914, 4.845, 7.434], [6.897, 9.442, 12.3], [8.411, 7.38, 7.973], [0.458, 9.487, 9.848], [9.48, 10.227, 11.793], [1.812, 2.424, 10.504], [0.404, 7.352, 8.369], [8.251, 6.157, 5.65], [1.647, 2.975, 7.448], [6.047, 0.08, 6.084], [3.05, 8.454, 11.981], [5.942, 1.275, 8.42], [6.846, 4.56, 11.762], [10.173, 9.781, 5.825], [6.09, 10.366, 9.28], [8.738, 3.546, 5.666], [5.212, 0.111, 10.599], [0.667, 8.96, 8.39], [4.492, 3.25, 13.724], [4.197, 9.389, 12.62], [5.536, 1.003, 13.092], [10.486, 0.67, 20.086], [2.11, 3.983, 23.503], [9.107, 3.977, 23.509], [0.358, -0.158, 23.212], [0.363, 6.567, 24.604], [7.412, 7.573, 20.971], [5.318, 1.265, 20.649], [7.361, 5.092, 23.224], [1.844, 10.08, 19.589], [7.361, -0.157, 23.218], [5.612, 5.423, 25.036], [0.342, 2.564, 23.02], [3.859, 1.314, 24.604], [5.628, 6.467, 21.287], [2.108, 0.174, 25.021], [1.146, -0.333, 17.664], [5.606, 2.611, 24.989], [2.015, 9.368, 15.189], [2.118, 7.867, 24.968], [3.877, 7.816, 23.016], [0.354, 1.315, 24.603], [7.38, 8.705, 19.192], [3.868, 6.569, 24.604], [9.032, 6.287, 21.228], [9.114, 7.864, 24.981], [5.719, 9.014, 21.275], [2.114, 5.427, 25.027], [2.101, 2.614, 24.97], [5.613, 9.229, 23.5], [9.155, 9.964, 19.124], [9.11, 0.169, 25.029], [3.862, -0.157, 23.21], [5.618, 7.865, 24.979], [7.172, 2.337, 20.931], [5.79, -0.36, 19.529], [5.612, 3.978, 23.512], [2.094, 9.009, 21.371], [3.818, 2.605, 20.872], [2.052, 3.862, 21.201], [5.655, 5.07, 19.76], [5.604, 0.168, 25.027], [9.058, 8.895, 21.319], [2.303, 6.504, 20.996], [7.357, 1.315, 24.611], [2.331, 1.419, 20.298], [9.109, 9.228, 23.502], [9.878, 9.173, 15.049], [9.116, 5.421, 25.033], [3.867, 2.564, 23.023], [3.841, 3.008, 16.736], [3.865, 5.091, 23.219], [7.915, 7.209, 17.517], [7.654, 0.626, 20.05], [5.6, 3.728, 21.452], [1.237, 4.064, 16.118], [9.1, 2.612, 24.987], [7.355, 2.562, 23.026], [2.111, 9.233, 23.496], [9.302, 8.591, 17.536], [0.359, 5.09, 23.218], [3.925, 7.702, 20.816], [0.363, 8.66, 19.498], [0.464, 2.508, 20.673], [9.124, 3.391, 21.321], [3.655, 5.25, 15.216], [8.602, 0.784, 17.532], [0.36, 7.42, 20.993], [5.989, 10.161, 17.457], [0.357, 7.814, 23.018], [7.365, 6.569, 24.611], [9.019, 4.875, 19.695], [7.367, 7.813, 23.021], [1.897, 5.259, 20.111], [7.006, 1.147, 16.684], [2.855, 3.317, 15.317], [3.498, 3.274, 12.475], [4.275, 5.998, 13.679], [0.821, 5.275, 17.545], [7.369, 6.219, 19.329], [1.627, 9.218, 12.048], [3.005, 0.043, 15.002], [2.605, 1.543, 14.75], [3.828, 9.405, 19.448], [5.53, 4.975, 17.653], [6.68, 2.277, 15.098], [4.333, 3.54, 19.271], [5.516, 5.385, 12.298], [2.296, 5.031, 18.548], [7.674, 7.679, 15.595], [7.218, 10.048, 15.244], [8.398, 8.994, 15.214], [9.269, 5.62, 17.684], [7.31, 3.715, 19.553], [4.417, 9.95, 15.341], [1.08, 6.996, 16.793], [4.892, 6.361, 17.718], [5.244, 7.369, 14.41], [5.78, 8.818, 15.714], [1.074, 1.16, 11.196], [10.46, 3.472, 19.057], [2.505, 4.464, 12.934], [4.98, 3.462, 17.764], [0.388, 5.834, 19.681], [4.361, 6.643, 19.149], [0.687, 8.888, 16.314]]}, "run_times": ["melt and quench of 2 cells with the learned potential PET-MAD, 64 runs (177 atoms): 2,100 to 5,420 s each on 4 vCPUs (AMD EPYC, Intel Xeon).", "r²SCAN relaxation, 127 runs (177 atoms): 115 to 738 s each on 16 vCPUs (AMD EPYC, Intel Xeon).", "HSE06 single point, 4 runs (177 atoms): 435 to 541 s each on 16 vCPUs (AMD EPYC)."]}